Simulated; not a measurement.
{"formula": "C16H8Cl3Cu2N4S4Se4", "space_group": "P-1", "property": "orbital make-up of the electronic states", "method": {"name": "r²SCAN+rVV10, with Löwdin's projections of the states", "program": "our DFT code", "known_error": "In our tests on 61 crystals, our DFT code and VASP agreed within 0.05 eV on a centre and 1 point on a share nine times in ten, but another choice of orbitals often changes a share by 10 to 60% of itself, and typically moves a centre by 0.1 eV, or by 0.3 for an early metal's d and 0.7 for a metal's p."}, "notes": ["Our DFT code projects the states on free atoms' orbitals, made orthogonal by Löwdin's method, and our own script averages over energy, so counts and shares are approximate.", "A shell's centre is the mean energy of the middle 80% of its filled states, over all its element's atoms, and its marks are the means around their 10% and 90% points. Its count includes its share of the bonds, so a formally empty shell has one too.", "Energies are from the Fermi level, and states are counted down to −12 eV. A shell may have gaps between its marks, so its centre is a mean and needn't be a level. Weight in a distant band can pull a mark far out, and the centre too.", "Densities of states are of both spins, and are converged to about 5%, except beside narrow peaks and in dips. Those at the Fermi level are averaged over about 0.1 eV, so beside a steep edge they take in its tail.", "The rest of the states lies in shells that aren't named, such as most elements' outer s, or in no orbital, as between the atoms. Most metals' empty p shells aren't projected on, so their neighbours' counts and shares take in part of that weight.", "These states are calculated without spin–orbit coupling, which would split Se 4p."], "caution": "Some of these results are doubtful; see the notes after them.", "structure": {"cell": {"a": 6.883, "b": 7.502, "c": 11.584, "alpha": 84.03, "beta": 89.89, "gamma": 79.03}, "sites": [["Cu", "2i", 0.302, 0.0526, 0.0613], ["C", "2i", 0.153, 0.5533, 0.2012], ["C", "2i", 0.1916, 0.3367, 0.3554], ["C", "2i", 0.1969, 0.4198, 0.1265], ["C", "2i", 0.2321, 0.1989, 0.2809], ["C", "2i", 0.2469, 0.0142, 0.4962], ["C", "2i", 0.2663, 0.8863, 0.5901], ["C", "2i", 0.2911, 0.7206, 0.7962], ["C", "2i", 0.3261, 0.5873, 0.7254], ["N", "2i", 0.1533, 0.5116, 0.3167], ["N", "2i", 0.2383, 0.241, 0.1664], ["H", "2i", 0.1185, 0.6967, 0.168], ["H", "2i", 0.2041, 0.452, 0.0335], ["H", "2i", 0.2958, 0.7012, 0.8902], ["H", "2i", 0.3615, 0.4428, 0.7551], ["Se", "2i", 0.1901, 0.2644, 0.5171], ["Se", "2i", 0.2768, 0.951, 0.3422], ["S", "2i", 0.2421, 0.9431, 0.7326], ["S", "2i", 0.3182, 0.6523, 0.5781], ["Cl", "1a", 0, 0, 0], ["Cl", "2i", 0.4825, 0.2161, 0.9192]], "relaxed_in": "r²SCAN+rVV10", "starting_structure": "a measured one from the Crystallography Open Database"}, "values": {"filled_shells": {"Cu 3d": {"electrons_per_atom": 9.7, "centre_eV": -1.2, "lower_mark_eV": -3.5, "upper_mark_eV": -0.3}, "C 2p": {"electrons_per_atom": 2.4, "centre_eV": -6.35, "lower_mark_eV": -9.8, "upper_mark_eV": -2.7}, "N 2p": {"electrons_per_atom": 3.2, "centre_eV": -5.72, "lower_mark_eV": -9.5, "upper_mark_eV": -2.5}, "H 1s": {"electrons_per_atom": 0.6, "centre_eV": -7.68, "lower_mark_eV": -10.5, "upper_mark_eV": -5.3}, "Se 4p": {"electrons_per_atom": 3.7, "centre_eV": -4.64, "lower_mark_eV": -8.0, "upper_mark_eV": -1.9}, "S 3p": {"electrons_per_atom": 3.7, "centre_eV": -5.27, "lower_mark_eV": -9.3, "upper_mark_eV": -2.1}, "Cl 3p": {"electrons_per_atom": 5.7, "centre_eV": -3.49, "lower_mark_eV": -4.9, "upper_mark_eV": -1.2}}, "states_at_the_fermi_level_per_eV_per_atom": 0.14, "mean_states_per_eV_per_atom_in_ranges_from_the_fermi_level": {"−1.5 to 0 eV": 0.37, "−0.3 to 0 eV": 0.24, "0 to 0.3 eV": 0.081, "0 to 1.5 eV": 0.089}, "shares_at_the_fermi_level_percent": {"Cu 3d": 36, "S 3p": 17, "C 2p": 16, "Cl 3p": 12, "Se 4p": 10, "N 2p": 5, "the rest": 4}, "states_at_the_fermi_level_per_eV_per_atom_of_its_element": {"Cu 3d": 1.07, "C 2p": 0.058, "N 2p": 0.077, "H 1s": 0.001, "Se 4p": 0.14, "S 3p": 0.25, "Cl 3p": 0.23}}, "ground_state": {"method": "r²SCAN+rVV10", "program": "our DFT code", "energy_above_hull_meV_per_atom": 368, "magnetic_order": "none"}, "notes_on_the_results": {"notes": ["What a shell has below the lowest energy that is counted, as in the 2s bands of N, O and F, is left out, so its count can be short. That limit may run through a band here, so the marks and centres of H 1s may depend on it.", "Within 1.5 eV of the Fermi level the density of states, per eV and atom and averaged over about 0.1 eV, is highest (0.57) at −1.35 eV. It stays above half of that from −1.48 to −0.28 eV. Unaveraged, it is under 0.002, as in a gap or a very light band, from about +0.28 to +1.08 eV.", "The remaining notes are on the crystal's structure and ground state.", "The ground state's Fermi level lies about 0.2 eV below a gap of about 0.8 eV, with 1 hole between them for every 41 atoms."]}, "run_times": {"this_property": ["Our DFT code, r²SCAN+rVV10 single point with density of states (41 atoms, 90 k-points, 540-point k-mesh for the density of states): 4.0 min on 16 vCPUs (AMD EPYC)."]}}